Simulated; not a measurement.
{"formula": "C24H24MnN2O8", "space_group": "P-1", "property": "band gap", "method": {"name": "HSE06, without phonons or spin–orbit coupling", "program": "dft", "known_error": "In our tests on eight chalcogenides of divalent manganese, HSE06 missed the measured gap by 0.3 eV on average, and was about 1 eV too narrow in the one oxide."}, "notes": ["The least direct gap is taken within one spin.", "Excitations within a partly filled d shell can absorb light far below this gap.", "Coordinates of k are in the reciprocal axes of the conventional cell.", "The remaining notes are on the crystal's structure and ground state.", "r²SCAN+rVV10 can choose the wrong magnetic order, or give one to a crystal that really has none."], "caution": "The crystal's structure or ground state is in some doubt; see the notes after the results.", "values": {"band_gap_eV": 2.61, "gap_type": "between opposite spins", "valence_top_at": "zone-boundary point k = (0, 0.5, 0)", "conduction_bottom_at": "zone-boundary point k = (0.5, 0, 0)", "least_direct_gap_eV": 2.7, "least_direct_gap_at": "zone-boundary point k = (0.5, 0, −0.5)"}, "structure": {"cell": {"a": 6.18, "b": 6.853, "c": 13.381, "alpha": 96.53, "beta": 96.31, "gamma": 112.64}, "sites": [["N", "2i", 0.1834, 0.1226, 0.1615], ["H", "2i", -0.0058, 0.6196, 0.3607], ["H", "2i", 0.013, 0.1097, 0.3899], ["H", "2i", 0.1427, 0.9567, 0.7922], ["H", "2i", 0.1096, 0.6686, 0.9222], ["H", "2i", 0.1621, 0.347, 0.9066], ["H", "2i", 0.157, 0.6849, 0.5437], ["H", "2i", 0.1516, 0.194, 0.5331], ["H", "2i", 0.2582, 0.7584, 0.0334], ["H", "2i", 0.2861, 0.7091, 0.69], ["H", "2i", 0.318, 0.2558, 0.7143], ["H", "2i", 0.3871, 0.2925, 0.916], ["H", "2i", 0.4741, 0.7904, 0.8683], ["Mn", "1a", 0, 0, 0], ["C", "2i", 0.0469, 0.0983, 0.2342], ["C", "2i", 0.1371, 0.1373, 0.3369], ["C", "2i", 0.1817, 0.6614, 0.3856], ["C", "2i", 0.2246, 0.6457, 0.2007], ["C", "2i", 0.2751, 0.699, 0.4883], ["C", "2i", 0.3269, 0.6799, 0.3115], ["C", "2i", 0.3391, 0.2311, 0.5544], ["C", "2i", 0.3818, 0.2064, 0.3699], ["C", "2i", 0.4183, 0.1916, 0.1916], ["C", "2i", 0.4317, 0.2661, 0.6571], ["C", "2i", 0.4776, 0.7652, 0.7068], ["C", "2i", 0.4825, 0.2461, 0.4791], ["O", "2i", -0.0007, 0.4429, 0.8238], ["O", "2i", 0.1968, 0.802, 0.9714], ["O", "2i", 0.2483, 0.2809, 0.9475], ["O", "2i", 0.3686, 0.7115, 0.1401]], "relaxed_in": "r²SCAN+rVV10", "starting_structure": "a measured one from the Crystallography Open Database"}, "ground_state": {"method": "r²SCAN+rVV10", "program": "dft", "energy_above_hull_meV_per_atom": 146, "band_gap_eV": 1.0, "magnetic_order": "ferromagnetic", "kind_of_order_is_decided_in_this_method": false}, "notes_on_the_results": {"notes": ["The valence top is in the majority spin, and the conduction bottom in the other.", "The remaining notes are on the crystal's structure and ground state.", "Its volume ends 6% smaller than in the measured structure from which it began. The calculation leaves out thermal and zero-point expansion.", "The magnetic order is undecided, since the lowest states are too close to rank with confidence."]}, "run_times": {"this_property": ["HSE06 single point with band energies (59 atoms, 18 k-points, bands at 6 k-points, spin-polarised): 40 s on 32 vCPUs (AMD EPYC)."]}}